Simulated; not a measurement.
{"formula": "MnSc3N4", "space_group": "Cmmm", "property": "altermagnetism and spin splitting", "method": {"name": "r²SCAN", "program": "dft", "known_error": "Its classing of a given order agreed with a second analysis for all 137 antiferromagnets in our tests, so it is as sure as the calculated order and structure."}, "notes": ["The remaining notes are on the crystal's structure and ground state.", "r²SCAN can give a metal moments that are too large, or that the real one lacks, and can choose the wrong order."], "caution": "The crystal's structure or ground state is in some doubt; see the notes after the results.", "structure": {"cell": {"a": 6.325, "b": 8.639, "c": 3.192}, "sites": [["Mn", "2a", 0, 0, 0], ["Sc", "2b", 0.5, 0, 0], ["Sc", "4f", 0.25, 0.25, 0.5], ["N", "4h", 0.2549, 0, 0.5], ["N", "4i", 0, 0.2394, 0]], "relaxed_in": "r²SCAN", "starting_structure": "a calculated one from the Alexandria database"}, "values": {"is_altermagnet": false, "largest_spin_moment_within_a_sphere_μB": 3.34}, "ground_state": {"method": "r²SCAN", "program": "dft", "energy_above_hull_meV_per_atom": 70, "magnetic_order": "antiferromagnetic"}, "notes_on_the_results": {"notes": ["In the calculated order, spins are parallel out to 3.19 Å, and opposed in all of the Mn–Mn pairs at 5.35 Å and in all at 6.23 Å. The real crystal's pattern can be another.", "It isn't an altermagnet, since a translation takes one spin's atoms to the other's, which makes the two spins' bands the same at every k-point. None of the orders that were searched is one.", "The remaining notes are on the crystal's structure and ground state.", "The ground state's bands, in r²SCAN, touch or overlap only slightly, and that functional can close a real gap."]}}